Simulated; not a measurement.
{"series": "Ions by the loss of F from IrF2Clₙ, in the gas", "what_changes": "the number of Cl ligands, n", "about": "These values are gathered from the members' own records, and the series may have further members that aren't given here. A pair of members is compared in the methods that have both. The methods disagree on it if two put it in opposite orders, each by more than any stated margin, and it's otherwise too close to tell if one is within that margin. Signs are counted likewise. A percentage is null where the mean size is within the margin. Agreement between methods doesn't show that they're right.", "quantities": [{"quantity": "the threshold at 0 K of dissociative attachment, with the electron on what is lost, in eV", "methods_and_checks": ["A threshold is the least energy that an electron has to bring for the parts at rest, with no barrier or resonance calculated, and a negative one means that the step gives out energy. Single points in PySCF, in a triple-zeta basis with diffuse functions (quadruple zeta for CCSD(T)), on ωB97X-D3(BJ) structures, with a shared spin–orbit shift and, unless the value is vertical, zero-point energy. A member may never have been made. Each ion has the lowest form that any start reached. Other isomers weren't searched for, and may lie lower. Thresholds of attachment aren't checked against measurements."], "members": [{"member": "e⁻ + IrF2 → IrF + F⁻", "ωB97M-V": 1.58, "PBE0-D3(BJ)": 1.65, "r²SCAN-D4": 1.48, "B2GP-PLYP-D3(BJ)": 1.47, "CCSD(T)": 1.53}, {"member": "e⁻ + IrF2Cl → IrFCl + F⁻", "ωB97M-V": -0.08, "PBE0-D3(BJ)": 0.11, "r²SCAN-D4": 0.26, "B2GP-PLYP-D3(BJ)": -0.08, "CCSD(T)": -0.09}, {"member": "e⁻ + IrF2Cl2 → IrFCl2 + F⁻", "ωB97M-V": -0.09, "PBE0-D3(BJ)": 0.15, "r²SCAN-D4": 0.52, "B2GP-PLYP-D3(BJ)": -0.04, "CCSD(T)": -0.06}], "agreement": {"margin": 0.05, "all methods": {"on_each_member's_sign": {"agree": 1, "disagree": 2}, "on_each_pair's_order": {"agree": 2, "disagree": 0, "too_close_to_tell": 1}}, "PBE0-D3(BJ) against ωB97M-V": {"on_each_member's_sign": {"agree": 1, "disagree": 2}, "on_each_pair's_order": {"agree": 2, "disagree": 0, "too_close_to_tell": 1}, "mean_difference": 0.167, "mean_absolute_difference_as_percent_of_the_mean_size": 28.6, "mean_absolute_difference_in_changes_between_members_as_percent_of_their_mean_size": 10.2}, "r²SCAN-D4 against ωB97M-V": {"on_each_member's_sign": {"agree": 1, "disagree": 2}, "on_each_pair's_order": {"agree": 2, "disagree": 0, "too_close_to_tell": 1}, "mean_difference": 0.283, "mean_absolute_difference_as_percent_of_the_mean_size": 60.0, "mean_absolute_difference_in_changes_between_members_as_percent_of_their_mean_size": 42.5}, "B2GP-PLYP-D3(BJ) against ωB97M-V": {"on_each_member's_sign": {"agree": 2, "disagree": 0, "too_close_to_tell": 1}, "on_each_pair's_order": {"agree": 2, "disagree": 0, "too_close_to_tell": 1}, "mean_difference": -0.02, "mean_absolute_difference_as_percent_of_the_mean_size": 9.1, "mean_absolute_difference_in_changes_between_members_as_percent_of_their_mean_size": 9.6}, "CCSD(T) against ωB97M-V": {"on_each_member's_sign": {"agree": 3, "disagree": 0}, "on_each_pair's_order": {"agree": 2, "disagree": 0, "too_close_to_tell": 1}, "mean_difference": -0.01, "mean_absolute_difference_as_percent_of_the_mean_size": 5.1, "mean_absolute_difference_in_changes_between_members_as_percent_of_their_mean_size": 4.8}}}, {"quantity": "the threshold at 0 K of dissociative ionisation, in eV", "methods_and_checks": ["A threshold is the least energy that an electron has to bring for the parts at rest, with no barrier or resonance calculated, and a negative one means that the step gives out energy. Single points in PySCF, in a triple-zeta basis with diffuse functions (quadruple zeta for CCSD(T)), on ωB97X-D3(BJ) structures, with a shared spin–orbit shift and, unless the value is vertical, zero-point energy. A member may never have been made. Each ion has the lowest form that any start reached. Other isomers weren't searched for, and may lie lower. The check that follows covers only the members that are marked as within it. On 16 measured thresholds of dissociative ionisation (of halomethanes, three hydrides and three carbonyls), ωB97M-V is off by a mean of 0.25 eV (2.1%), which passes the limit of 3% that was set beforehand, as do its trends."], "members": [{"member": "e⁻ + IrF2 → IrF⁺ + F + 2 e⁻", "ωB97M-V": 14.26, "PBE0-D3(BJ)": 14.21, "r²SCAN-D4": 14.26, "B2GP-PLYP-D3(BJ)": 14.25, "CCSD(T)": 14.25}, {"member": "e⁻ + IrF2Cl → IrFCl⁺ + F + 2 e⁻", "ωB97M-V": 13.54, "PBE0-D3(BJ)": 13.34, "r²SCAN-D4": 13.52, "B2GP-PLYP-D3(BJ)": 13.43, "CCSD(T)": 13.46}, {"member": "e⁻ + IrF2Cl2 → IrFCl2⁺ + F + 2 e⁻", "note": "The methods disagree on the spin of IrFCl2⁺: the quartet is lower in r²SCAN-D4, by up to 0.03 eV. The relaxed IrFCl2⁺ is taken as the doublet in every method.", "ωB97M-V": 13.19, "PBE0-D3(BJ)": 13.13, "r²SCAN-D4": 13.36, "B2GP-PLYP-D3(BJ)": 12.98, "CCSD(T)": 13.11}], "agreement": {"margin": 0.05, "all methods": {"on_each_member's_sign": {"agree": 3, "disagree": 0}, "on_each_pair's_order": {"agree": 3, "disagree": 0}}, "PBE0-D3(BJ) against ωB97M-V": {"on_each_member's_sign": {"agree": 3, "disagree": 0}, "on_each_pair's_order": {"agree": 3, "disagree": 0}, "mean_difference": -0.103, "mean_absolute_difference_as_percent_of_the_mean_size": 0.8, "mean_absolute_difference_in_changes_between_members_as_percent_of_their_mean_size": 14.0}, "r²SCAN-D4 against ωB97M-V": {"on_each_member's_sign": {"agree": 3, "disagree": 0}, "on_each_pair's_order": {"agree": 3, "disagree": 0}, "mean_difference": 0.05, "mean_absolute_difference_as_percent_of_the_mean_size": 0.5, "mean_absolute_difference_in_changes_between_members_as_percent_of_their_mean_size": 17.8}, "B2GP-PLYP-D3(BJ) against ωB97M-V": {"on_each_member's_sign": {"agree": 3, "disagree": 0}, "on_each_pair's_order": {"agree": 3, "disagree": 0}, "mean_difference": -0.11, "mean_absolute_difference_as_percent_of_the_mean_size": 0.8, "mean_absolute_difference_in_changes_between_members_as_percent_of_their_mean_size": 18.7}, "CCSD(T) against ωB97M-V": {"on_each_member's_sign": {"agree": 3, "disagree": 0}, "on_each_pair's_order": {"agree": 3, "disagree": 0}, "mean_difference": -0.0567, "mean_absolute_difference_as_percent_of_the_mean_size": 0.4, "mean_absolute_difference_in_changes_between_members_as_percent_of_their_mean_size": 6.5}}}, {"quantity": "the threshold at 0 K of dissociative attachment, with the electron on what remains, in eV", "methods_and_checks": ["A threshold is the least energy that an electron has to bring for the parts at rest, with no barrier or resonance calculated, and a negative one means that the step gives out energy. Single points in PySCF, in a triple-zeta basis with diffuse functions (quadruple zeta for CCSD(T)), on ωB97X-D3(BJ) structures, with a shared spin–orbit shift and, unless the value is vertical, zero-point energy. A member may never have been made. Each ion has the lowest form that any start reached. Other isomers weren't searched for, and may lie lower. Thresholds of attachment aren't checked against measurements."], "members": [{"member": "e⁻ + IrF2 → IrF⁻ + F", "ωB97M-V": 3.31, "PBE0-D3(BJ)": 3.14, "r²SCAN-D4": 2.99, "B2GP-PLYP-D3(BJ)": 3.07, "CCSD(T)": 2.97}, {"member": "e⁻ + IrF2Cl → IrFCl⁻ + F", "ωB97M-V": 0.49, "PBE0-D3(BJ)": 0.6, "r²SCAN-D4": 0.87, "B2GP-PLYP-D3(BJ)": 0.43, "CCSD(T)": 0.39}, {"member": "e⁻ + IrF2Cl2 → IrFCl2⁻ + F", "ωB97M-V": -0.15, "PBE0-D3(BJ)": 0.22, "r²SCAN-D4": 0.81, "B2GP-PLYP-D3(BJ)": 0.04, "CCSD(T)": -0.05}], "agreement": {"margin": 0.05, "all methods": {"on_each_member's_sign": {"agree": 2, "disagree": 1}, "on_each_pair's_order": {"agree": 3, "disagree": 0}}, "PBE0-D3(BJ) against ωB97M-V": {"on_each_member's_sign": {"agree": 2, "disagree": 1}, "on_each_pair's_order": {"agree": 3, "disagree": 0}, "mean_difference": 0.103, "mean_absolute_difference_as_percent_of_the_mean_size": 16.5, "mean_absolute_difference_in_changes_between_members_as_percent_of_their_mean_size": 15.6}, "r²SCAN-D4 against ωB97M-V": {"on_each_member's_sign": {"agree": 2, "disagree": 1}, "on_each_pair's_order": {"agree": 3, "disagree": 0}, "mean_difference": 0.34, "mean_absolute_difference_as_percent_of_the_mean_size": 42.0, "mean_absolute_difference_in_changes_between_members_as_percent_of_their_mean_size": 37.0}, "B2GP-PLYP-D3(BJ) against ωB97M-V": {"on_each_member's_sign": {"agree": 2, "disagree": 0, "too_close_to_tell": 1}, "on_each_pair's_order": {"agree": 3, "disagree": 0}, "mean_difference": -0.0367, "mean_absolute_difference_as_percent_of_the_mean_size": 12.4, "mean_absolute_difference_in_changes_between_members_as_percent_of_their_mean_size": 12.4}, "CCSD(T) against ωB97M-V": {"on_each_member's_sign": {"agree": 2, "disagree": 0, "too_close_to_tell": 1}, "on_each_pair's_order": {"agree": 3, "disagree": 0}, "mean_difference": -0.113, "mean_absolute_difference_as_percent_of_the_mean_size": 13.7, "mean_absolute_difference_in_changes_between_members_as_percent_of_their_mean_size": 12.7}}}]}